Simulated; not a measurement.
{"reaction": "[PbBr2]2 → 2 PbBr2", "what": "Splitting the dimer of lead dibromide, in the gas", "about": "Each species is calculated as one uncharged molecule in vacuum, in its lowest form found, whatever its form in a real solid, liquid or vapour. Molecules are chosen to fill series, and some have never been made.", "series": ["Splitting the dimer of MBr2, in the gas", "Splitting the dimer of PbZ2, in the gas"], "method": {"program": "The DFT code, in Gaussian basis sets, with all electrons and scalar relativity (X2C).", "structures": "Shapes, conformers and spins were searched with the learned potential OrbMol-v2. The lowest few of each spin were then relaxed in PBE0-D3(BJ), which also gave the harmonic vibrations. That used x2c-TZVPPall on C and H, and the energies' basis on other atoms.", "energies": "Single points on those structures, each with a search for lower electronic states, in x2c-TZVPPall (quadruple zeta from K on) with added diffuse functions, and with no counterpoise correction. Open shells are unrestricted, and so is a singlet where that lowers it. Each species has the spin that is lowest in ωB97M-V, which is the main method. ωB97M(2) is a double hybrid.", "CCSD(T)": "On restricted Hartree–Fock orbitals, in x2c-TZVPPall, plus MP2's change on going to x2c-QZVPPall with added diffuse functions. Hf to Hg instead have cc-pwCVTZ-PP and cc-pwCVQZ-PP, with core potentials. The valence is correlated, with any shells just under it, and the rest is frozen. It isn't extrapolated to a complete basis.", "thermal_terms": "An ideal gas at 1 bar, of rigid rotors with PBE0-D3(BJ)'s unscaled harmonic vibrations. The entropy of modes under about 100 cm⁻¹ is damped by Grimme's formula. Only one conformer counts, so entropies and free energies of floppy molecules are rough. All the methods share these terms, and the spin–orbit shift.", "charges_and_bond_orders": "Intrinsic charges and spin populations come from the DFT code's own form of intrinsic atomic orbitals, and bond orders are Wiberg–Mayer indices in similar orbitals.", "spin_orbit_coupling": "Its shift is that of self-consistent two-component PBE0, in a triple-zeta basis with spin–orbit core potentials on heavy atoms. A light degenerate radical has its first-order lowering instead, and a free F, Cl or Br atom has its hydride's shift plus that lowering (an atom's from the DFT code's built-in PBE atom)."}, "check_against_measurements": "This reaction counts as unchecked, as the check had too few cases like it. On 20 measured enthalpies of splitting dimers (halides of Li, Na, K, Al, Ga, In, Sn and Fe, and Al2Me6), ωB97M-V is off by a mean of 5 kJ/mol (3.1%), and passes the marks that were set beforehand.", "check_of_the_search": "Of 139 random reactions that were searched again, with 2.5 times the effort and other random starts, 0 of 263 species and 2 of 32 saddles came out over 4 kJ/mol lower. The largest fall in a barrier was 41 kJ/mol (13%). The reaction enthalpies moved by a mean of 0.1 kJ/mol (0.04%). That leaves out 1 whose repeat hadn't ended.", "products_less_reactants": {"enthalpy_at_298_K_kJ_per_mol": {"ωB97M-V": 121.2, "PBE0-D3(BJ)": 121.7, "r²SCAN-D4": 118.7, "ωB97M(2)": 122.9, "CCSD(T)": 122.2}, "agreement": "The 5 values agree on its sign. They span 4 kJ/mol, or 3% of ωB97M-V's.", "its_parts_kJ_per_mol": {"ωB97M-V electronic energy": 136.7, "spin–orbit shift": -10.6, "PBE0-D3(BJ) zero-point energy": -1.8, "heating to 298 K": -3.2}, "PBE0-D3(BJ)_entropy_at_298_K_J_per_mol_K": 177, "ωB97M-V_Gibbs_energy_at_1_bar_kJ_per_mol": {"298 K": 68, "500 K": 29, "700 K": -11}, "D3(BJ)_dispersion's_part_of_PBE0's_value_kJ_per_mol": 20.7}, "ceilings_on_the_rate": {"method": "A rough ceiling, as no path was searched: the equilibrium constant, times the rate at which the two products would rejoin if every collision of hard spheres 5 Å across did so, and at most kT/h. A barrier to rejoining, a change of spin or the need to line up makes the real rate lower, perhaps by powers of ten. It's the forward rate alone, in the high-pressure limit, so a small molecule at a reactor's pressure can be far slower, and a surface far faster. The rates aren't checked against measurements, and an error of 10 kJ/mol changes one 8-fold at 300 °C. The methods share their entropies, whose error can be tenfold too, and isn't in the spread.", "200 °C": {"log10_of_the_rate_per_s": {"ωB97M-V": 5.4, "PBE0-D3(BJ)": 5.4, "r²SCAN-D4": 5.7, "ωB97M(2)": 5.2, "CCSD(T)": 5.3}, "spread_across_methods_in_powers_of_ten": 0.5, "in_ωB97M-V": {"set_by": "the products' parting", "ΔH_kJ_per_mol": 118, "log10_of_the_prefactor_of_exp(−ΔH/RT)_per_s": 18.5}}, "300 °C": {"log10_of_the_rate_per_s": {"ωB97M-V": 7.8, "PBE0-D3(BJ)": 7.8, "r²SCAN-D4": 8.0, "ωB97M(2)": 7.7, "CCSD(T)": 7.7}, "spread_across_methods_in_powers_of_ten": 0.4, "in_ωB97M-V": {"set_by": "the products' parting", "ΔH_kJ_per_mol": 117, "log10_of_the_prefactor_of_exp(−ΔH/RT)_per_s": 18.4}}, "400 °C": {"log10_of_the_rate_per_s": {"ωB97M-V": 9.5, "PBE0-D3(BJ)": 9.5, "r²SCAN-D4": 9.7, "ωB97M(2)": 9.4, "CCSD(T)": 9.4}, "spread_across_methods_in_powers_of_ten": 0.3, "in_ωB97M-V": {"set_by": "the products' parting", "ΔH_kJ_per_mol": 115, "log10_of_the_prefactor_of_exp(−ΔH/RT)_per_s": 18.4}}}, "species": [{"species": "[PbBr2]2", "name": "lead dibromide dimer", "formula": "Br4Pb2", "spin": "singlet", "starts_relaxed": {"by the learned potential": 48, "by DFT, until clearly higher": 5}, "in_PBE0-D3(BJ)": {"bonds_to_the_centre": [{"ligand": "Br", "count": 1, "distances_Å": {"Pb–Br": 2.619}, "bond_order": 0.92, "relaxed_force_constant_N_per_m": 137, "ligand's_intrinsic_charge_e": -0.39}, {"ligand": "Br", "count": 2, "binds": "bridging", "distances_Å": {"Pb–Br": [2.8, 2.873]}, "sum_of_those_bonds'_orders": 1.09, "ligand's_intrinsic_charge_e": -0.3}, {"ligand": "Br", "count": 1, "distances_Å": {"Pb–Br": 2.649}, "bond_order": 0.84, "relaxed_force_constant_N_per_m": 118, "ligand's_intrinsic_charge_e": -0.39}], "angles_degrees": {"Br–Pb–Br": [83, 96]}, "distance_between_the_centres_Å": 3.782, "bond_order_between_the_centres": 0.04, "centre's_charge_e": {"intrinsic": 0.69, "Bader": 1.12}, "dipole_moment_D": 3.53, "highest_filled_level_eV": -7.63, "orbital_gap_eV": 5.29, "zero_point_energy_kJ_per_mol": 7.6, "entropy_at_298_K_J_per_mol_K": 492, "strongest_harmonic_infrared_bands_[cm⁻¹,km/mol]": [[138, 45], [158, 32], [196, 16], [205, 44]], "atoms_Å": "Pb 0.000 0.000 0.000; Br -0.440 -1.805 -1.845; Br -2.609 -0.167 1.191; Pb -2.562 2.621 0.931; Br -0.310 2.790 2.315; Br -1.161 2.185 -1.453"}}, {"species": "PbBr2", "name": "lead dibromide", "formula": "Br2Pb", "spin": "singlet", "spins_tried": ["singlet", "triplet"], "starts_relaxed": {"by the learned potential": 14, "by DFT, until clearly higher": 6}, "in_PBE0-D3(BJ)": {"bonds_to_the_centre": [{"ligand": "Br", "count": 2, "distances_Å": {"Pb–Br": 2.598}, "bond_order": 0.99, "relaxed_force_constant_N_per_m": 150, "ligand's_intrinsic_charge_e": -0.35}], "angles_degrees": {"Br–Pb–Br": [100]}, "centre's_charge_e": {"intrinsic": 0.71, "Bader": 1.06}, "dipole_moment_D": 4.11, "highest_filled_level_eV": -7.81, "orbital_gap_eV": 4.61, "zero_point_energy_kJ_per_mol": 2.9, "entropy_at_298_K_J_per_mol_K": 335, "strongest_harmonic_infrared_bands_[cm⁻¹,km/mol]": [[207, 48], [217, 17]], "atoms_Å": "Pb 0.000 0.000 0.000; Br -2.244 -1.223 0.469; Br 1.096 -1.700 -1.631"}}], "notes_on_the_results": {"remarks": ["The dimer is bridged by 2 Br."]}, "run_times": ["search over shapes, conformers and spins, with the learned potential OrbMol-v2, 2 runs (3 to 6 atoms): 10 to 42 s each on 4 vCPUs (AMD EPYC).", "PBE0-D3(BJ) relaxations and vibrations, in the DFT code (6 atoms): 1,202 s on 8 vCPUs (AMD EPYC).", "single points in four functionals, with PBE0's charges and bond orders, in the DFT code (6 atoms): 408 s on 8 vCPUs (Intel Xeon).", "PBE0-D3(BJ) relaxations and vibrations, in the DFT code (3 atoms): 668 s on 4 vCPUs (AMD EPYC).", "single points in four functionals, with PBE0's charges and bond orders, in the DFT code (3 atoms): 80 s on 4 vCPUs (AMD EPYC).", "PBE0 single points without and with spin–orbit coupling, in the DFT code (6 atoms): 23 s on 8 vCPUs (AMD EPYC).", "CCSD(T) in a triple-zeta basis, and MP2 in a quadruple-zeta one, in the DFT code (6 atoms): 156 s on 32 vCPUs (Intel Xeon).", "PBE0 single points without and with spin–orbit coupling, in the DFT code (3 atoms): 9 s on 4 vCPUs (AMD EPYC).", "CCSD(T) in a triple-zeta basis, and MP2 in a quadruple-zeta one, in the DFT code (3 atoms): 18 s on 8 vCPUs (AMD EPYC)."]}